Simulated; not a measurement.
{"series": "dissociative adsorption, as the crystal changes (reaction: Mg(C₅H₅)₂(g) → MgC₅H₅* + C₅H₅*; face: (110); cover of the other sites: none; site: two top atoms that face each other across a trough)", "what_changes": "the crystal", "about": "These values are gathered from the members' own records, and the series may have further members that aren't given here. A pair of members is compared in the methods that have both. The methods disagree on it if two put it in opposite orders, each by more than any stated margin, and it's otherwise too close to tell if one is within that margin. Signs are counted likewise. A percentage is null where the mean size is within the margin. Agreement between methods doesn't show that they're right.", "quantities": [{"quantity": "the adsorption energy, in eV", "methods_and_checks": ["Plane-wave PAW DFT on slabs in the DFT code, with no zero-point terms. A learned potential proposed the structures, r²SCAN+rVV10 converged them, and any other method is a single point on those. This sort of step missed our check against measurements. Against 3 measured activation energies of hydrides' and HCl's sticking on Si(001) and Ge(001), with zero-point terms added and the lowest of our mechanisms for each, r²SCAN+rVV10 was off by 0.33 eV on average (98% of their mean size), and too low in each. On the same structures the error was 0.26 eV (77%) in HSE06-D3(BJ), 0.21 eV (62%) in rev-vdW-DF2, 0.19 eV (57%) in RPBE. An apparent activation energy of sticking is only a rough measure of the saddle's energy from the gas. RPBE has no dispersion term, so can put a state that dispersion binds, as it does a large adsorbed molecule, far too high. The methods' agreement is therefore also counted without it."], "members": [{"member": "GaAs, at two top atoms that face each other across a trough (bare Ga and bare As)", "note": "Its own record lists a doubt.", "r²SCAN+rVV10": -0.91, "HSE06-D3(BJ)": -1.2, "rev-vdW-DF2": -0.75, "RPBE": 0.43}, {"member": "GaP, at two top atoms that face each other across a trough (bare Ga and bare P)", "note": "Its own record lists a doubt. ", "r²SCAN+rVV10": -1.07, "HSE06-D3(BJ)": -1.34, "rev-vdW-DF2": -0.95, "RPBE": 0.28, "ωB97M-V": -1.1}, {"member": "InP, at two top atoms that face each other across a trough (bare In and bare P)", "note": "Its own record lists a doubt. ", "r²SCAN+rVV10": -1.1, "HSE06-D3(BJ)": -1.34, "rev-vdW-DF2": -0.95, "RPBE": 0.22, "ωB97M-V": -1.16}], "agreement": {"margin": 0.03, "all methods but RPBE": {"on_each_member's_sign": {"agree": 3, "disagree": 0}, "on_each_pair's_order": {"agree": 2, "disagree": 0, "too_close_to_tell": 1}}, "all methods": {"on_each_member's_sign": {"agree": 0, "disagree": 3}, "on_each_pair's_order": {"agree": 2, "disagree": 0, "too_close_to_tell": 1}}, "HSE06-D3(BJ) against r²SCAN+rVV10": {"on_each_member's_sign": {"agree": 3, "disagree": 0}, "on_each_pair's_order": {"agree": 2, "disagree": 0, "too_close_to_tell": 1}, "mean_difference": -0.267, "mean_absolute_difference_as_percent_of_the_mean_size": 26.0, "mean_absolute_difference_in_changes_between_members_as_percent_of_their_mean_size": 26.3}, "rev-vdW-DF2 against r²SCAN+rVV10": {"on_each_member's_sign": {"agree": 3, "disagree": 0}, "on_each_pair's_order": {"agree": 2, "disagree": 0, "too_close_to_tell": 1}, "mean_difference": 0.143, "mean_absolute_difference_as_percent_of_the_mean_size": 14.0, "mean_absolute_difference_in_changes_between_members_as_percent_of_their_mean_size": 21.1}, "ωB97M-V against r²SCAN+rVV10": {"on_each_member's_sign": {"agree": 2, "disagree": 0}, "on_each_pair's_order": {"agree": 0, "disagree": 0, "too_close_to_tell": 1}, "mean_difference": -0.045, "mean_absolute_difference_as_percent_of_the_mean_size": 4.1, "mean_absolute_difference_in_changes_between_members_as_percent_of_their_mean_size": 100.0}, "RPBE against r²SCAN+rVV10": {"on_each_member's_sign": {"agree": 0, "disagree": 3}, "on_each_pair's_order": {"agree": 2, "disagree": 0, "too_close_to_tell": 1}, "mean_difference": 1.34, "mean_absolute_difference_as_percent_of_the_mean_size": 130.2, "mean_absolute_difference_in_changes_between_members_as_percent_of_their_mean_size": 15.8}}}]}